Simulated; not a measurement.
{"formula": "NaMgIrH6", "space_group": "P-43m", "property": "relaxed structure and formation energy", "method": {"name": "r²SCAN", "program": "dft", "known_error": "On compounds other than oxides and halides in our tests, it missed measured formation enthalpies by 0.06 eV per atom and volumes by 1.6% on average. Its competing phases and elements may have used any of our builds. Put on one zero, their energies agreed within 0.13 meV per atom in nine of ten, but about one magnetic run in fifty ended in another state."}, "notes": ["A learned potential took the relaxation's first steps, and DFT finished it. No distortion of lower symmetry was looked for, except any that an order of spins or orbitals brings, so the crystal may be unstable against one.", "The values with spin–orbit coupling rest on a further run, with no atom moved. All the others leave it out.", "The hull is built from a list of measured and predicted phases of these elements, in the same method. Most of those were relaxed by a learned potential and then loosely by DFT, which in a few left the potential's cell as it was.", "In our tests the cohesive energies of 22 transition metals missed by 0.4 eV per atom on average, and a compound carries its elements' errors in proportion.", "The formation energy leaves out zero-point energy, which matters with so much hydrogen.", "A label such as Na1 counts that element's sites, in the structure's order.", "The formation energy is relative to bcc Na, hcp Mg, fcc Ir and H₂ molecules.", "Our list of phases has no other structure of this formula, so none was compared.", "The gap in r²SCAN is typically 20 to 30% too narrow, by our tests.", "With spin–orbit coupling a gap in r²SCAN is usually too narrow, so it needn't be nearer the real one than the gap without."], "structure": {"cell": {"a": 6.877}, "sites": [["Na", "1a", 0, 0, 0], ["Na", "3d", 0.5, 0, 0], ["Mg", "1b", 0.5, 0.5, 0.5], ["Mg", "3c", 0, 0.5, 0.5], ["Ir", "4e", 0.2673, 0.2673, 0.2673], ["H", "12i", 0.2594, 0.2594, 0.5063], ["H", "12i", 0.2637, 0.2637, 0.0252]], "relaxed_in": "r²SCAN", "before_relaxation": {"source": "a guess, made by putting other elements into another crystal's structure, and relaxing or resizing it with learned potentials", "space_group": "P-43m", "cell": {"a": 6.924}, "sites": [["Na", "1a", 0, 0, 0], ["Na", "3d", 0.5, 0, 0], ["Mg", "1b", 0.5, 0.5, 0.5], ["Mg", "3c", 0, 0.5, 0.5], ["Ir", "4e", 0.2683, 0.2683, 0.2683], ["H", "12i", 0.2612, 0.2612, 0.5055], ["H", "12i", 0.2666, 0.2666, 0.0276]]}}, "values": {"formation_energy_eV_per_atom": -0.471, "energy_above_hull_meV_per_atom": 0, "cohesive_energy_eV_per_atom": 3.13, "band_gap_eV": 4.1, "gap_is_direct": false, "least_direct_gap_eV": 4.18, "density_g_per_cm3": 5.02, "volume_Å3_per_atom": 9.03, "magnetic_order": "none", "formation_energy_with_spin_orbit_eV_per_atom": -0.47, "band_gap_with_spin_orbit_eV": 3.91, "least_direct_gap_with_spin_orbit_eV": 3.96, "dimensions_of_bonding": 3, "is_polar": false, "nearest_neighbours_Å": {"Ir–H": 1.65, "Mg–H": 2.3, "Na–H": 2.44}, "neighbours": {"Na1": "12 H at 2.57 Å [NaH₁₂ cuboctahedron]", "Na2": "12 H (8 at 2.44 and 4 at 2.52 Å) [NaH₁₂ cuboctahedron]", "Mg1": "12 H at 2.34 Å [MgH₁₂ cuboctahedron]", "Mg2": "12 H (4 at 2.30 and 8 at 2.43 Å) [MgH₁₂ cuboctahedron]", "Ir": "6 H (3 at 1.65 and 3 at 1.67 Å) [IrH₆ octahedron]", "H1": "1 Ir at 1.65 Å, 3 Mg (1 at 2.34 and 2 at 2.43 Å) and 1 Na at 2.52 Å", "H2": "1 Ir at 1.67 Å, 1 Mg at 2.30 Å and 3 Na (2 at 2.44 and 1 at 2.57 Å)"}, "shortest_distances_of_other_pairs_Å": {"Mg–Ir": 2.77, "Na–Ir": 3.05, "Na–Na": 3.44, "Na–Mg": 3.44, "Mg–Mg": 3.44}, "lowest_mixture_of_other_formulas": [{"formula": "Mg3Ir2H12", "space_group": "Cm", "share_of_atoms": 0.63, "formation_energy_eV_per_atom": -0.403, "structure_is_by_analogy": true}, {"formula": "Na3IrH6", "space_group": "Pnma", "share_of_atoms": 0.37, "formation_energy_eV_per_atom": -0.468, "structure_is_from": "the Materials Project"}], "energy_above_that_mixture_meV_per_atom": -44}, "notes_on_the_results": {"notes": ["Through its 12 H, Na1 shares faces with 6 Na and 4 Ir, and corners with 12 Mg. Through its 12 H, Na2 shares faces with 2 Na, 4 Mg and 4 Ir, and corners with 8 Na and 4 Mg. Through its 12 H, Mg1 shares faces with 6 Mg and 4 Ir, and corners with 12 Na. Through its 12 H, Mg2 shares faces with 4 Na, 2 Mg and 4 Ir, and corners with 4 Na and 8 Mg. Through its 6 H, Ir shares faces with 4 Na and 4 Mg.", "The relaxed crystal is itself among the listed phases, one built by analogy with a form of LiMgIrH₆.", "No moments survive from a start with parallel spins.", "The band gap is indirect, from a point near k = (0.5, 0.25, 0.25) to Γ. The least direct gap lies at Γ. Here k is in the reciprocal axes of the conventional cell."]}, "run_times": {"relaxation_and_ground_state": ["The learned potential PET-MAD, first guess at the structure, which DFT may not use (36 atoms): 14 s on 4 vCPUs (Intel Xeon).", "r²SCAN single point, 3 runs (36 atoms): from 12 s (128 k-points) to 19 s (32 k-points, spin-polarised) on 4 vCPUs, summing to 43 s.", "r²SCAN relaxation (36 atoms, 32 k-points, 5 steps): 14 s on 4 vCPUs (AMD EPYC).", "r²SCAN single point with band energies (36 atoms, 32 k-points, bands at 19 k-points): 9 s on 16 vCPUs (Intel Xeon).", "r²SCAN single point with band energies (36 atoms, 32 k-points, bands at 11 k-points): 8 s on 4 vCPUs (AMD EPYC).", "r²SCAN+SOC single point with band energies, 2 runs (36 atoms, 3×3×3 k-mesh): 15 s (with a search for the band edges over many further k-points) and 18 s (bands at 10 k-points) on 16 vCPUs (Intel Xeon).", "Together these used 16 vCPU-minutes."]}}